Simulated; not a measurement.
{"material": "amorphous SiO₂/largely crystalline HfO₂ with an oxide layer of 50% Dy and 50% Zr, at 3.6×10¹⁴ cations/cm²", "family": "thinner and thicker dipole layers between amorphous silica and largely crystalline hafnia", "design": {"dopant": "Dy", "codopant": "Zr", "share": 50, "cations": 4}, "added_cations_1e14_per_cm2": {"Dy": 1.81, "Zr": 1.81}, "method": "Learned potentials made this structure. NEP89 quenched the two films, and PET-MAD relaxed them, and then, with every mass set to 25 u, melted the middle of the stack at 5000 K, held it at 3200 K for 4.5 ps, cooled it to 1400 K in 9 ps and then to 100 K, and relaxed it. r²SCAN in our DFT code at 500 eV (PAW, Γ point, dipole correction) then relaxed it for up to 12 steps, towards 0.12 eV/Å. Atoms tagged 0 stayed where the potentials put them, and those tagged 2 moved as one body. The undoped stacks' and crystalline oxides' values were calculated beforehand in our DFT code, with the same PAW files. A threshold shift is the vacuum step of a blank, which is the same stack with a layer of HfO₂, less this stack's. The learned potential is poor for open 4f shells, so it melted Y in place of Dy, and only the DFT relaxation tells the two apart. There Dy is trivalent, with its 4f electrons held in the core, so their levels are left out of the gap. The blank's layer has as many cations as this one. What HSE06 adds to the blank is taken from a blank with eight. No cell was tested for whether bonds still join the silica to the hafnia.", "check_against_measurements": "At this dose the method failed its check. With La, Al and Y, mean shifts from the blank were 0.165 V off, where predicting no shift gives 0.166, though the three came out in the measured order. From the stack with no layer, which wasn't the check's zero, they were 0.05 V off. The measured values were interpolated or scaled from other doses, and the other elements and quantities are unchecked at this one. Measured with Dy alone, in other stacks: about −0.25 V from a 1 nm cap, of which an unknown share reached the interface (Van Elshocht et al., Journal of Vacuum Science and Technology B 27, 209, 2009). No measured shift was compared for Zr.", "limits": "There is no silicon channel, gate metal or fixed charge, and the layer was put at the interface by hand. The potentials have no explicit long-range electrostatics. PET-MAD's energies favour large dipoles more than r²SCAN's do, so it probably exaggerates differences between layers. The slab's free faces can set its gap. The melt's height is fixed by an assumed volume for each oxide, which the added thickness mostly repeats.", "note": "This is one small glass. Its step scatters from glass to glass by 0.6 to 1.2 V, depending on the layer, so only the mean of many is a prediction. A state's shares are as our DFT code divides it among the atoms, and another division would give other shares.", "caution": "Some of these results are doubtful; see the notes after them.", "zero_of_the_shifts": "The blank only adds HfO₂ to HfO₂, which should shift nothing, yet its vacuum step lies 0.21 ± 0.05 V from that of the stack with no layer, for an unknown cause. So the zero of these shifts is unsure by about that much, and those from the blank were mostly more negative than the measured ones. This layer's mean shift is negative from the blank and positive from the stack with no layer, so the calculation doesn't show which way it moves a threshold.", "threshold_shift_of_all_cells_V": {"mean": -0.064, "standard_error": 0.065, "cells": 128, "mean_from_the_stack_with_no_layer": 0.15}, "r2SCAN": {"vacuum_step_hafnia_less_silica_eV": -1.382, "slab_gap_eV": 4.453, "highest_filled_state_shares": {"O": 0.95, "Si": 0.04, "Hf": 0.0, "Dy": 0.01, "Zr": 0.0}, "lowest_empty_state_shares": {"O": 0.41, "Si": 0.0, "Hf": 0.55, "Dy": 0.0, "Zr": 0.03}, "threshold_shift_V": 0.134, "largest_force_left_eV_per_angstrom": 0.119, "dopants": {"Dy": {"effective_coordination_number": 4.63, "oxygen_bond_angstrom": 2.266, "share_of_its_oxygens_on_Si": 0.56, "share_of_its_oxygens_on_Hf": 0.44}, "Zr": {"effective_coordination_number": 5.03, "oxygen_bond_angstrom": 2.066, "share_of_its_oxygens_on_Si": 0.5, "share_of_its_oxygens_on_Hf": 0.42}}, "Si_O_Si_bridges": 42, "oxygens_on_one_Si": 12, "O_O_bonds": 0}, "structure_from_the_learned_potentials": {"cell_angstrom": [10.5, 10.5, 27.0], "elements": "O O O O O O O O O O Si O O Si O Si O Si Si Si O O Si O Si Si O O O O O O O O O Si Si Si Si O O O O Si Si Si Si O O O O O O Si O Si Si Si O Si Si O O O Si O O O O O O O Hf O O Hf O O O Hf Hf O Hf O Hf Hf Hf Hf O Hf O O Hf O O O Hf Hf Hf O O O O O O O O O O O O Hf Hf O Hf Hf O O O Hf O O Hf O O O O O Hf O O O O O O Hf O O Hf O O O O Hf O Dy Zr O O O O Zr Dy O O", "tags": "00000010100110011001011100111000000101111111001101010010101110101011111111121122221111221121212211222221111222121122121111112121212212212211222211111111111", "positions_angstrom": [[5.554, 1.892, 5.998], [6.562, 4.452, 5.489], [10.26, 9.547, 7.435], [0.335, 1.472, 8.554], [4.855, 10.169, 7.362], [3.696, 0.195, 5.021], [3.463, 1.285, 12.04], [0.95, 10.071, 5.108], [1.109, 8.241, 11.928], [6.982, 8.707, 7.463], [5.445, 3.518, 6.292], [3.518, 8.355, 12.974], [7.158, 3.216, 12.242], [2.313, 3.588, 5.925], [0.058, 5.784, 7.7], [5.431, 6.954, 9.635], [2.748, 5.975, 12.132], [0.138, 5.9, 6.086], [1.889, 1.726, 8.157], [4.024, 6.876, 12.457], [4.656, 7.613, 8.267], [1.481, 7.485, 9.313], [1.9, 8.662, 13.287], [7.558, 3.622, 9.717], [2.177, 0.62, 5.481], [10.296, 10.442, 8.763], [8.18, 2.342, 14.472], [5.524, 2.926, 14.393], [5.897, 9.875, 13.002], [8.821, 9.131, 5.404], [3.919, 3.954, 5.834], [5.776, 3.847, 7.882], [0.394, 7.495, 5.736], [2.238, 0.575, 7.09], [6.264, 9.827, 5.222], [6.668, 2.697, 10.784], [7.304, 8.705, 5.849], [6.99, 3.346, 13.877], [0.33, 6.332, 9.224], [0.945, 5.163, 10.142], [8.851, 0.269, 9.429], [6.97, 7.472, 9.648], [3.014, 9.356, 10.516], [3.509, 2.4, 10.76], [7.601, 5.665, 5.932], [6.919, 4.729, 8.686], [8.29, 0.168, 10.953], [6.642, 6.664, 16.165], [7.612, 5.646, 7.554], [4.744, 7.386, 11.052], [9.173, 5.46, 5.485], [8.228, 9.068, 11.226], [2.057, 3.175, 7.473], [10.387, 9.056, 5.892], [0.568, 9.783, 9.963], [5.102, 0.3, 5.878], [8.188, 7.536, 10.714], [5.566, 8.991, 8.228], [2.702, 3.658, 11.25], [1.589, 8.667, 10.424], [1.962, 1.244, 12.928], [7.103, 7.134, 5.395], [5.067, 2.778, 10.58], [1.957, 2.213, 5.059], [1.661, 4.855, 11.578], [1.336, 4.87, 5.575], [5.617, 9.6, 9.731], [5.736, 5.4, 9.634], [5.159, 6.399, 13.468], [9.475, 6.963, 9.892], [2.917, 1.709, 9.426], [8.801, 0.73, 12.388], [5.163, 2.615, 16.41], [4.709, 4.254, 17.55], [8.317, 6.777, 18.258], [1.449, 7.059, 20.446], [0.859, 1.599, 11.851], [6.769, 1.262, 16.269], [8.449, 5.694, 21.922], [10.2, 4.394, 21.551], [4.952, 1.81, 20.449], [4.952, 5.691, 21.918], [10.302, 5.292, 17.745], [8.569, 4.265, 18.099], [10.212, 0.046, 17.864], [7.112, 6.632, 13.839], [6.698, 9.643, 21.548], [6.702, 4.398, 21.549], [10.15, 6.693, 16.392], [6.688, 0.059, 17.898], [6.698, 8.17, 20.156], [10.164, 3.844, 16.154], [1.448, 1.808, 20.45], [1.688, 4.238, 17.498], [1.448, 8.499, 21.971], [8.447, 0.441, 21.926], [4.906, 8.085, 16.725], [8.502, 8.016, 16.577], [10.197, 9.645, 21.549], [3.2, 2.92, 20.165], [10.2, 2.92, 20.163], [8.446, 8.5, 21.968], [4.953, 3.25, 21.976], [1.949, 10.255, 13.536], [1.496, 9.51, 18.046], [5.029, 6.759, 18.316], [4.924, 9.471, 18.202], [4.946, 0.441, 21.921], [10.2, 8.17, 20.159], [3.199, 8.171, 20.159], [6.593, 9.22, 16.265], [8.449, 7.058, 20.444], [3.202, 5.508, 17.889], [8.164, 8.226, 14.5], [4.948, 7.059, 20.444], [3.2, 4.394, 21.551], [1.415, 1.531, 18.208], [1.45, 5.69, 21.92], [7.637, 4.8, 14.162], [6.759, 5.385, 17.794], [10.182, 9.183, 16.33], [6.83, 3.834, 16.483], [1.44, 8.038, 16.53], [3.266, 6.768, 16.373], [8.45, 3.251, 21.976], [8.424, 9.467, 18.074], [10.197, 5.642, 19.964], [3.275, 1.736, 16.345], [8.45, 1.808, 20.451], [5.033, 1.518, 18.261], [1.449, 3.248, 21.979], [3.192, 0.392, 19.965], [1.552, 2.223, 14.212], [3.199, 5.643, 19.965], [10.195, 0.392, 19.966], [3.208, 0.2, 17.812], [4.949, 8.499, 21.972], [6.696, 0.393, 19.965], [8.51, 2.728, 16.663], [3.284, 9.291, 16.295], [1.446, 0.44, 21.923], [6.701, 5.642, 19.961], [6.702, 2.921, 20.162], [3.198, 9.646, 21.549], [0.51, 4.517, 12.608], [9.973, 2.716, 13.008], [1.301, 2.529, 16.31], [1.432, 6.736, 18.294], [10.132, 1.327, 16.283], [1.409, 7.87, 14.545], [6.919, 1.094, 10.743], [4.697, 9.844, 11.448], [7.5, 10.395, 14.211], [7.824, 6.655, 12.003], [8.447, 1.511, 18.313]]}, "structure_after_r2SCAN": {"cell_angstrom": [10.5, 10.5, 27.0], "elements": "O O O O O O O O O O Si O O Si O Si O Si Si Si O O Si O Si Si O O O O O O O O O Si Si Si Si O O O O Si Si Si Si O O O O O O Si O Si Si Si O Si Si O O O Si O O O O O O O Hf O O Hf O O O Hf Hf O Hf O Hf Hf Hf Hf O Hf O O Hf O O O Hf Hf Hf O O O O O O O O O O O O Hf Hf O Hf Hf O O O Hf O O Hf O O O O O Hf O O O O O O Hf O O Hf O O O O Hf O Dy Zr O O O O Zr Dy O O", "tags": "00000010100110011001011100111000000101111111001101010010101110101011111111121122221111221121212211222221111222121122121111112121212212212211222211111111111", "positions_angstrom": [[5.554, 1.892, 5.998], [6.562, 4.452, 5.489], [10.26, 9.547, 7.435], [0.335, 1.472, 8.554], [4.855, 10.169, 7.362], [3.696, 0.195, 5.021], [3.524, 1.204, 11.972], [0.95, 10.071, 5.108], [1.182, 8.119, 11.793], [6.982, 8.707, 7.463], [5.445, 3.518, 6.292], [3.588, 8.298, 12.912], [7.266, 3.116, 12.146], [2.313, 3.588, 5.925], [0.058, 5.784, 7.7], [5.471, 6.938, 9.601], [2.853, 5.91, 12.099], [0.138, 5.9, 6.086], [1.889, 1.726, 8.157], [4.116, 6.817, 12.426], [4.656, 7.613, 8.267], [1.539, 7.497, 9.184], [1.951, 8.534, 13.158], [7.586, 3.583, 9.652], [2.177, 0.62, 5.481], [10.296, 10.442, 8.763], [8.28, 2.118, 14.347], [5.627, 2.667, 14.244], [5.99, 9.772, 12.962], [8.821, 9.131, 5.404], [3.919, 3.954, 5.834], [5.776, 3.847, 7.882], [0.394, 7.495, 5.736], [2.238, 0.575, 7.09], [6.264, 9.827, 5.222], [6.728, 2.621, 10.706], [7.304, 8.705, 5.849], [7.096, 3.128, 13.776], [0.401, 6.334, 9.192], [1.057, 5.181, 10.102], [8.84, 0.195, 9.395], [7.019, 7.423, 9.586], [3.073, 9.33, 10.456], [3.568, 2.348, 10.711], [7.601, 5.665, 5.932], [6.919, 4.729, 8.686], [8.311, 0.076, 10.92], [6.802, 6.33, 16.0], [7.612, 5.646, 7.554], [4.827, 7.37, 11.039], [9.173, 5.46, 5.485], [8.245, 8.975, 11.22], [2.057, 3.175, 7.473], [10.387, 9.056, 5.892], [0.61, 9.777, 9.935], [5.102, 0.3, 5.878], [8.231, 7.458, 10.656], [5.566, 8.991, 8.228], [2.778, 3.611, 11.211], [1.651, 8.648, 10.32], [2.016, 1.115, 12.796], [7.103, 7.134, 5.395], [5.125, 2.71, 10.529], [1.957, 2.213, 5.059], [1.748, 4.817, 11.532], [1.336, 4.87, 5.575], [5.676, 9.572, 9.728], [5.746, 5.377, 9.652], [5.247, 6.353, 13.45], [9.554, 6.959, 9.863], [2.946, 1.671, 9.392], [8.903, 0.622, 12.318], [5.291, 2.259, 16.229], [4.819, 3.882, 17.352], [8.497, 6.395, 18.062], [1.61, 6.659, 20.249], [0.917, 1.529, 11.743], [6.92, 0.909, 16.07], [8.609, 5.294, 21.725], [10.36, 3.994, 21.354], [5.112, 1.41, 20.252], [5.112, 5.291, 21.721], [10.436, 4.954, 17.547], [8.723, 3.905, 17.921], [10.36, -0.297, 17.672], [7.233, 6.407, 13.73], [6.858, 9.243, 21.351], [6.862, 3.998, 21.352], [10.311, 6.356, 16.192], [6.83, -0.308, 17.702], [6.858, 7.77, 19.959], [10.295, 3.519, 15.95], [1.609, 1.408, 20.254], [1.825, 3.892, 17.324], [1.608, 8.099, 21.774], [8.607, 0.041, 21.729], [5.051, 7.732, 16.526], [8.671, 7.682, 16.406], [10.357, 9.245, 21.352], [3.36, 2.52, 19.968], [10.36, 2.52, 19.966], [8.606, 8.1, 21.771], [5.113, 2.85, 21.779], [1.938, 10.129, 13.407], [1.653, 9.149, 17.856], [5.174, 6.384, 18.113], [5.062, 9.093, 18.014], [5.106, 0.041, 21.724], [10.36, 7.77, 19.962], [3.359, 7.772, 19.962], [6.736, 8.868, 16.096], [8.609, 6.658, 20.247], [3.349, 5.158, 17.694], [8.326, 7.963, 14.348], [5.108, 6.659, 20.248], [3.361, 3.994, 21.354], [1.566, 1.161, 18.028], [1.61, 5.29, 21.722], [7.749, 4.576, 14.078], [6.908, 5.036, 17.61], [10.333, 8.853, 16.156], [6.957, 3.472, 16.345], [1.595, 7.696, 16.353], [3.398, 6.42, 16.176], [8.61, 2.851, 21.779], [8.573, 9.105, 17.894], [10.357, 5.242, 19.767], [3.41, 1.375, 16.153], [8.61, 1.408, 20.254], [5.19, 1.14, 18.061], [1.609, 2.848, 21.782], [3.352, -0.008, 19.768], [1.665, 2.094, 14.081], [3.36, 5.243, 19.768], [10.355, -0.008, 19.769], [3.36, -0.166, 17.61], [5.109, 8.099, 21.775], [6.857, -0.007, 19.768], [8.658, 2.392, 16.499], [3.439, 8.951, 16.092], [1.606, 0.04, 21.726], [6.861, 5.243, 19.764], [6.862, 2.521, 19.965], [3.358, 9.246, 21.352], [0.597, 4.452, 12.549], [10.08, 2.648, 12.964], [1.449, 2.209, 16.164], [1.58, 6.372, 18.106], [10.28, 0.997, 16.093], [1.503, 7.658, 14.372], [6.958, 1.018, 10.711], [4.749, 9.762, 11.442], [7.69, 10.156, 14.091], [7.857, 6.485, 11.874], [8.597, 1.134, 18.122]]}, "notes_on_the_results": {"known_limit": "Where our DFT code holds a lanthanide's 4f shell in the core, it uses pslibrary's PAW files with an added f projector. That projector was set by agreement with VASP, so a repeat in VASP isn't wholly independent. "}, "run_times": ["melt and quench of 2 cells with the learned potential PET-MAD, 64 runs (155 atoms): 1,913 to 5,503 s each on 4 vCPUs (AMD EPYC, Intel Xeon).", "r²SCAN relaxation in our DFT code, 128 runs (155 atoms): 96 to 713 s each on 16 vCPUs (AMD EPYC, Intel Xeon).", "HSE06 single point in our DFT code, 4 runs (155 atoms): 552 to 812 s each on 16 vCPUs (AMD EPYC)."]}